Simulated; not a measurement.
{"formula": "MgSiO3", "space_group": "P2_1/c", "property": "point defect", "of": {"defect": "O vacancy", "site": ["O", "4e", 0.3938, 0.2185, 0.5115]}, "method": {"name": "r²SCAN supercell at one k-point, searched from several starting structures in PBEsol, corrected for its size, and set against HSE06's band edges, with the energies of the states that are stable or nearly so from a larger supercell of 160 atoms", "program": "VASP 6.6.1, with our DFT code for the band edges and the permittivity, and pydefect 0.10.1 for the correction", "known_error": "Seven anion vacancies' levels were 0.6 eV from measured ones on average; formation energies were 0.5 eV off for Schottky and Frenkel pairs, nearly all in halides, and a like calculation of neutral oxygen vacancies was 0.8 eV off; those tests had no larger supercell."}, "notes": ["The remaining notes are on the crystal's structure and ground state.", "The gap in r²SCAN is typically 20 to 30% too narrow, by our tests."], "caution": "Some of these results are doubtful; see the notes after them.", "structure": {"cell": {"a": 9.375, "b": 8.81, "c": 5.166, "beta": 103.28}, "sites": [["Mg", "4e", 0.2441, 0.0127, 0.4573], ["Mg", "4e", 0.2489, 0.6536, 0.4652], ["Si", "4e", 0.0536, 0.1629, 0.825], ["Si", "4e", 0.4567, 0.159, 0.2527], ["O", "4e", 0.1057, 0.193, 0.1543], ["O", "4e", 0.1239, 0.6604, 0.7474], ["O", "4e", 0.1344, 0.0176, 0.7447], ["O", "4e", 0.3665, 0.6604, 0.1797], ["O", "4e", 0.3769, 0.5009, 0.6979], ["O", "4e", 0.3938, 0.2185, 0.5115]], "relaxed_in": "r²SCAN", "starting_structure": "a measured one from the Crystallography Open Database"}, "values": {"host_band_gap_eV": 6.72, "stable_charges": [2, 0, -1], "further_charges_may_be_stable": true, "transition_levels": [{"charges": "+2/0", "above_valence_band_eV": 3.15, "below_conduction_band_eV": 3.57}, {"charges": "0/-1", "above_valence_band_eV": 6.61, "below_conduction_band_eV": 0.12}], "formation_energy_with_fermi_level_at_valence_band_top_eV": {"+2": -4.96, "0": 1.35, "-1": 7.95, "-2": 14.92}, "formation_energy_with_fermi_level_in_mid_gap_eV": 1.35, "growth_for_these_energies": {"favours_the_defect": "most", "chemical_potentials_from_elements_at_0_K_eV": {"O": -4.57}, "in_equilibrium_with": ["elemental Si", "solid Mg₂SiO₄ from the Materials Project"]}, "opposite_growth": {"chemical_potentials_from_elements_at_0_K_eV": {"O": -1.1}, "in_equilibrium_with": ["O₂ gas at 1000 K and 1 bar"], "adds_to_formation_energy_eV": 3.47}, "unpaired_electrons": {"+2": 0, "0": 0, "-1": 1}}, "ground_state": {"method": "r²SCAN", "program": "our DFT code", "energy_above_hull_meV_per_atom": 0, "magnetic_order": "none"}, "notes_on_the_results": {"notes": ["Charges from +2 to −2 were calculated, in a supercell of 80 atoms whose images lie 9.6 Å apart. There, at one mean-value k-point, away from Γ, VASP relaxed 30 defect structures with PBEsol, and then, with r²SCAN, the best at each charge that the defect held. A relaxation stops, often at its first step in the second functional, once it is predicted to gain under 4 meV more in the first or 8 meV in the second, and that gain is counted. One that runs out of steps may have up to 50 meV left. The size correction (after Kumagai and Oba) uses a static permittivity of 6.0 to 7.5 by axis. Each of three sites of O had its own search through the charges. The numbers here are for the site O6, on which the defect costs least in r²SCAN, to within 0.1 eV, in mid-gap. Of the six sites that O has, only three were calculated.", "Aligned by the mean electrostatic potential, HSE06's valence-band top lies 0.88 eV below r²SCAN's, and its conduction-band bottom 0.22 eV above r²SCAN's, whose gap is 5.63 eV with the supercell's settings. Unless it is said below, a deep level stays put while those edges move, so its depth changes by that edge's shift.", "With r²SCAN, VASP also relaxed the states that are stable or nearly so in a larger supercell, of 160 atoms whose images lie 12.3 Å apart, and corrected them likewise. That changed their energies by +0.30 eV at +2, −0.01 eV at +1, −0.06 eV at 0, −0.01 eV at −1 and −0.06 eV at −2. The results include those changes, while the structures and any other state's energy are the first cell's. Counting from the valence-band top, the first cell alone gave (+2/0) at 3.33 eV; (0/−1) at 6.56 eV. A still larger cell might move (+2/0) by up to as much again, either way.", "The level (+2/0) takes more than one electron at once (negative U), and there the charge +1 lies 1.33 eV higher.", "At a charge of +2, one Si atom nearby moves 1.0 Å away from the site, and then has 4 O at 1.58 to 1.78 Å, while one other Si atom moves 0.9 Å away from the site. At a charge of 0, its 2 nearest Si (at first 1.66 Å away) move about 0.25 Å inwards. At a charge of −1, with one unpaired electron and 60% of the atoms' spin on two Si and one O, its 2 nearest Si (at first 1.66 Å away) move about 0.3 Å inwards.", "The levels on the other sites are only for information, and are from r²SCAN's energies in the first supercell, counted from HSE06's valence-band top. On O3 it costs 0.17 eV more in mid-gap, and has (+2/0) at 2.96 eV; (0/−2) at 6.32 eV. On O4 it costs 0.49 eV more in mid-gap, and has (+2/+1) at 2.82 eV; (+1/0) at 2.93 eV. Another site is within 0.1 eV of the cheapest somewhere in the gap, and its donor and deepest levels may differ from the reported site's by over 0.25 eV, so the real crystal may have both sites' levels.", "With the Fermi level at the valence-band top, the formation energy is −0.47 eV at a charge of +1. By these runs that charge is never stable.", "O₂ is taken as no richer than at 1000 K and 1 bar, and all else is at 0 K. With the Fermi level less than 2.48 eV above the valence-band top its energy is below zero, so it would form until it had pushed the Fermi level back.", "At a charge of −2, where it isn't stable, the last carriers may be the band's own, which only so small a cell holds near the defect. The level (0/−1) lies inside r²SCAN's own conduction band, and would leave the gap if it moved with that edge to HSE06's. By this method, the last electron at a charge of −1 is bound hardly more deeply, if at all, than one that traps itself in the perfect crystal, which gains 0.41 eV with its self-interaction avoided. So it may belong or pass to the host, and that charge may not be stable. Only the nearest neighbours are listed, so longer bonds may be left out. An element's sites are numbered in the order in which the structure lists them. HSE06 often makes so wide a gap too narrow, by a few tenths of an eV or, in the widest, by over 2 eV, so levels may lie further from one edge or both than is given, and one just inside the true gap may be missed. The edges' error also passes into the formation energies of charged states, and of those with a shallow or localised carrier."]}, "run_times": {"this_property": ["Our DFT code, r²SCAN single point (40 atoms, 24 k-points): 24 s on 4 vCPUs (Intel Xeon 6975P-C).", "Our DFT code, HSE06 single point with band energies (40 atoms, 16 k-points, bands at 4 k-points): 3.5 min on 16 vCPUs (AMD EPYC).", "Our DFT code, r²SCAN single point with band energies (40 atoms, 54 k-points, bands at 4 k-points): 43 s on 4 vCPUs (AMD EPYC 7R13).", "Our DFT code, r²SCAN DFPT Γ-point phonons, permittivity and Born charges with their ground state (40 atoms, 24 k-points, further k-points of its own for the field's response): 2.1 min on 16 vCPUs (AMD EPYC).", "pydefect, finite-size charge corrections, 36 runs: 2 to 3 s each on 4 vCPUs (AMD EPYC), summing to 75 s.", "Its runs, timed or not, include those on the perfect crystal, and any on an element, but not those behind its hull of competing phases."]}}